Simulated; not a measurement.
{"formula": "KRh2SbAs", "space_group": "I4mm", "property": "relaxed structure and formation energy", "method": {"name": "r²SCAN", "program": "dft", "known_error": "On compounds other than oxides and halides in our tests, it missed measured formation enthalpies by 0.06 eV per atom and volumes by 1.6% on average. Its competing phases and elements may have used any of our builds. Put on one zero, their energies agreed within 0.13 meV per atom in nine of ten, but about one magnetic run in fifty ended in another state."}, "notes": ["A learned potential took the relaxation's first steps, and DFT finished it. No distortion of lower symmetry was looked for, except any that an order of spins or orbitals brings, so the crystal may be unstable against one.", "The values with spin–orbit coupling rest on a further run, with no atom moved. All the others leave it out.", "The hull is built from a list of measured and predicted phases of these elements, in the same method. Most of those were relaxed by a learned potential and then loosely by DFT, which in a few left the potential's cell as it was.", "In our tests the cohesive energies of 22 transition metals missed by 0.4 eV per atom on average, and a compound carries its elements' errors in proportion.", "The states at the Fermi level are averaged over about 0.1 eV.", "Our list of phases has no other structure of this formula, so none was compared."], "structure": {"cell": {"a": 4.074, "c": 14.08}, "sites": [["K", "2a", 0, 0, 0], ["Rh", "4b", 0, 0.5, 0.2271], ["Sb", "2a", 0, 0, 0.3414], ["As", "2a", 0, 0, 0.6356]], "relaxed_in": "r²SCAN", "before_relaxation": {"source": "a calculated one from the Open Quantum Materials Database", "space_group": "I4mm", "cell": {"a": 4.123, "c": 14.074}, "sites": [["K", "2a", 0, 0, 0], ["Rh", "4b", 0, 0.5, 0.2272], ["Sb", "2a", 0, 0, 0.3422], ["As", "2a", 0, 0, 0.6348]]}}, "values": {"formation_energy_eV_per_atom": -0.639, "energy_above_hull_meV_per_atom": 0, "cohesive_energy_eV_per_atom": 4.07, "band_gap_eV": 0.0, "states_at_fermi_level_per_eV_per_atom": 0.3, "unenhanced_sommerfeld_coefficient_mJ_per_K2_per_mol_of_atoms": 0.71, "density_g_per_cm3": 6.27, "volume_Å3_per_atom": 23.37, "magnetic_order": "none", "formation_energy_with_spin_orbit_eV_per_atom": -0.636, "band_gap_with_spin_orbit_eV": 0.0, "states_at_fermi_level_with_spin_orbit_per_eV_per_atom": 0.31, "dimensions_of_bonding": 3, "is_polar": true, "nearest_neighbours_Å": {"Rh–As": 2.41, "Rh–Sb": 2.6, "K–As": 3.46}, "neighbours": {"K": "4 As at 3.46 Å and 4 Sb at 3.64 Å", "Rh": "2 As at 2.41 Å, 2 Sb at 2.60 Å and 4 Rh at 2.88 Å", "Sb": "4 Rh at 2.60 Å and 4 K at 3.64 Å", "As": "4 Rh at 2.41 Å and 4 K at 3.46 Å"}, "shortest_distances_of_other_pairs_Å": {"K–Rh": 3.79}, "lowest_mixture_of_other_formulas": [{"formula": "KRh2As2", "space_group": "I4/mmm", "share_of_atoms": 0.5, "formation_energy_eV_per_atom": -0.708, "structure_is_from": "the Materials Project"}, {"formula": "KRh2Sb2", "space_group": "I4/mmm", "share_of_atoms": 0.5, "formation_energy_eV_per_atom": -0.556, "structure_is_by_analogy": true}], "energy_above_that_mixture_meV_per_atom": -7}, "notes_on_the_results": {"notes": ["The formation energy is relative to bcc K, fcc Rh, rhombohedral Sb and black As (not its usual form).", "No lower state came from starting with parallel spins."]}, "run_times": {"relaxation_and_ground_state": ["The learned potential PET-MAD, first guess at the structure, which DFT may not use (5 atoms): 16 s on 4 vCPUs (AMD EPYC).", "r²SCAN single point, 5 runs (5 atoms): from 4 s (72 k-points, spin-polarised) to 8 s (800 k-points) on 4 vCPUs (AMD EPYC), summing to 30 s.", "r²SCAN relaxation (5 atoms, 400 k-points, 5 steps): 8 s on 4 vCPUs (AMD EPYC).", "r²SCAN single point with band energies (5 atoms, 400 k-points, bands at 172 k-points): 11 s on 4 vCPUs (AMD EPYC).", "r²SCAN single point with density of states (5 atoms, 147 k-points, 1,176-point k-mesh for the density of states): 9 s on 4 vCPUs (AMD EPYC).", "r²SCAN+SOC single point with density of states (5 atoms, 147 k-points, 1,176-point k-mesh for the density of states): 47 s on 16 vCPUs (Intel Xeon).", "Together these used 17 vCPU-minutes."]}}